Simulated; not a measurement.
{"formula": "K2ScTe3O12", "space_group": "R-3m", "property": "orbital make-up of the electronic states", "method": {"name": "r²SCAN, with Löwdin's projections of the states", "program": "our DFT code", "known_error": "In our tests on 61 crystals, our DFT code and VASP agreed within 0.05 eV on a centre and 1 point on a share nine times in ten, but another choice of orbitals often changes a share by 10 to 60% of itself, and typically moves a centre by 0.1 eV, or by 0.3 for an early metal's d and 0.7 for a metal's p."}, "notes": ["Our DFT code projects the states on free atoms' orbitals, made orthogonal by Löwdin's method, and our own script averages over energy, so counts and shares are approximate.", "A shell's centre is the mean energy of the middle 80% of its filled states, over all its element's atoms, and its marks are the means around their 10% and 90% points. Its count includes its share of the bonds, so a formally empty shell has one too.", "What a shell has below the lowest energy that is counted, as in the 2s bands of N, O and F, is left out, so its count can be short.", "Energies are from the Fermi level, and states are counted down to −12 eV, or −17 for K 3p and Te 5s. A shell may have gaps between its marks, so its centre is a mean and needn't be a level. Weight in a distant band can pull a mark far out, and the centre too.", "Densities of states are of both spins, and are converged to about 5%, except beside narrow peaks and in dips. Those at the Fermi level are averaged over about 0.1 eV, so beside a steep edge they take in its tail.", "The empty d shell of K isn't projected on, though those of Ca, Sr and Ba are. So the other atoms' figures take in part of that weight, and can read up to about a fifth higher than they would beside one of those three.", "The rest of the states lies in shells that aren't named, such as most elements' outer s, or in no orbital, as between the atoms. Most metals' empty p shells aren't projected on, so their neighbours' counts and shares take in part of that weight.", "The d shell of Sc is wide enough to take in part of the neighbours' states, so its weight in the filled states and at the Fermi level can be too high.", "These states are calculated without spin–orbit coupling, which would split Te 5p.", "The remaining notes are on the crystal's structure and ground state.", "Without a U, r²SCAN can turn an insulating oxide or halide with moments into a metal.", "r²SCAN can give a metal moments that are too large, or that the real one lacks, and can choose the wrong order."], "structure": {"cell": {"a": 7.249, "c": 17.83}, "sites": [["K", "6c", 0, 0, 0.3691], ["Sc", "3a", 0, 0, 0], ["Te", "9d", 0.5, 0, 0.5], ["O", "18h", 0.1318, 0.8682, 0.187], ["O", "18h", 0.1379, 0.8621, 0.9357]], "relaxed_in": "r²SCAN", "starting_structure": "a calculated one from the Alexandria database"}, "values": {"filled_shells": {"K 3p": {"electrons_per_atom": 6.0, "centre_eV": -11.61, "lower_mark_eV": -11.7, "upper_mark_eV": -11.6}, "Sc 3d": {"electrons_per_atom": 1.2, "centre_eV": -2.59, "lower_mark_eV": -5.6, "upper_mark_eV": -0.8}, "Te 5s": {"electrons_per_atom": 0.6, "centre_eV": -9.59, "lower_mark_eV": -10.8, "upper_mark_eV": -6.1}, "Te 5p": {"electrons_per_atom": 1.2, "centre_eV": -5.57, "lower_mark_eV": -8.4, "upper_mark_eV": -3.3}, "O 2p": {"electrons_per_atom": 5.0, "centre_eV": -2.25, "lower_mark_eV": -6.0, "upper_mark_eV": -0.5}}, "states_at_the_fermi_level_per_eV_per_atom": 0.3, "mean_states_per_eV_per_atom_in_ranges_from_the_fermi_level": {"−1.5 to 0 eV": 0.87, "−0.3 to 0 eV": 0.46, "0 to 0.3 eV": 0.19, "0 to 1.5 eV": 0.037}, "shares_at_the_fermi_level_percent": {"O 2p": 97, "Sc 3d": 1, "the rest": 1}, "states_at_the_fermi_level_per_eV_per_atom_of_its_element": {"Sc 3d": 0.047, "Te 5s": 0.001, "Te 5p": 0.008, "O 2p": 0.43}}, "ground_state": {"method": "r²SCAN", "program": "our DFT code", "energy_above_hull_meV_per_atom": 38, "magnetic_order": "ferromagnetic"}, "notes_on_the_results": {"notes": ["Within 1.5 eV of the Fermi level the density of states, per eV and atom and averaged over about 0.1 eV, is highest (1.10) at −0.95 eV. Within 1.5 eV of the Fermi level it is lowest (0.000) at +1.40 eV.", "The remaining notes are on the crystal's structure and ground state.", "The ground state's Fermi level lies about 0.2 eV below a gap of about 2.4 eV, with 1 hole between them for every 18 atoms."]}, "run_times": {"this_property": ["Our DFT code, r²SCAN single point with density of states (18 atoms, 6×6×6 k-mesh, 11×11×11 k-mesh for the density of states, spin-polarised): 76 s on 16 vCPUs (Intel Xeon)."]}}